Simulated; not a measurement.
{"material": "amorphous LaAlO₃", "defect": "Se in place of Al", "method": "These results are calculated by density functional theory, in the hybrid HSE06 unless a key names another functional. The film is modelled by 6 periodic cells, with no surface, which were chosen from 8 for a low energy and a wide gap. First the learned potential PET-MAD-S 1.6 quenched them from the melt at about 60 K/ps, with springs to keep hot anions from pairing. r²SCAN then aged each by keeping whichever of over 100 local disturbances lowered it, and r²SCAN+rVV10 relaxed it to zero stress. Plain r²SCAN then relaxed its atoms once more. Each site is a random Al atom of a cell. The film only relaxes about the defect, and isn't melted or annealed with it, so an impurity that was there during growth may be bonded otherwise. Our plane-wave PAW DFT code relaxed each charge at fixed volume and spin, first in r²SCAN (500 eV) from distorted starts and from the neighbouring charges' structures, and then in HSE06 (450 eV) from the best of those, and at some sites also from the bond that two holes make in the cell with nothing added, at the k-point (¼, ¼, ¼), with Γ too for the band edges. Spin–orbit coupling and zero-point motion are left out. Charged cells have Kumagai and Oba's correction, and vertical levels that of Gake et al., both in our own code, with the film's dielectric constants from perturbation theory in r²SCAN, at Γ in one to three of its cells. A carrier that is trapped away from the defect gets a point charge of its own, even in a neutral cell. Where such a neutral has one pair and no spin, the defect's point charge is shifted by the dipole of the ions' moves. With a distant carrier the correction is rough, and can be off by more than the error stated below.", "known_error": "In our tests, mostly on vacancies, H and main-group guests in oxides and nitrides, a site's thermodynamic level in HSE06 moved by 0.05 eV in VASP at the same structures (root mean square), by 0.2 in a cell four times as large, and by 0.2 with 60% more starts, which moved a mean of six sites by 0.1. Most hardly moved, and a few by 1 eV or more. Those starts moved HSE06's vertical levels by 0.4 eV, and formation energies in both HSE06 and r²SCAN by 0.2, apart from two sites in Si₃N₄. Where we compared them, HSE06's gaps of such cells lay from about 1.5 eV under measured ones (SiO₂ and AlN) to about 1 over (Nb₂O₅), so whether a level near an edge is in a real film's gap isn't settled.", "check_against_measurements": "In HSE06, eleven vertical levels in amorphous oxides were 0.9 eV from measured absorption, photoemission and detrapping energies (root mean square), which misses our bar of 0.6, though an absorption also has the attraction that these leave out. The error in a change was 1.2 eV, against 2.1 for predicting none. HSE06's thermodynamic levels in two silicate glasses failed against redox potentials in melts: under 80% of pairs were in order, and changes were worse than predicting none. A melt compensates each charge and these cells don't, and the errors follow the defect's charge, by about 1 eV for each unit.", "definitions": "A level is the Fermi level at which two relaxed charges are equal in energy, whatever barrier lies between them. A vertical level keeps the atoms of its first charge, and has no attraction between electron and hole. Each method's edges are its own highest filled and lowest empty levels of the same cell with nothing added. They can be tail states, and they and the film's own traps can lie on the miscoordinated atoms that a fast quench leaves. U is the level at which a charge gains an electron less that at which it loses one. It is given only at sites where every carrier is on or beside the defect, and the spin on the Se changes in both steps with no bond between anions made or broken, so its mean needn't be the difference of the mean levels. A carrier counts as spread if under about half of it lies in a sphere of 15 atoms' volume. So small a cell can't hold a shallow, hydrogen-like state. A state with no unpaired electron is spin-restricted. Each method has its own state of each charge, which is the lowest that it found before any correction, except that one with a spread carrier has to be 0.7 eV lower to count, and one with a carrier trapped elsewhere 0.5 eV. Charges that weren't tried can be lower, as the film itself can trap further carriers. A bond is any contact within 0.45 Å of the covalent radii's sum that no third atom bridges at over 80°. But two cations, or two anions, that have two N or O neighbours in common count as bonded only if they share a filled orbital near the gap. Formation energies have the Fermi level at the method's own valence edge, and exchange atoms with trigonal Se and fcc Al. They leave out what the glass itself gained, where undoing the defect shows a gain. If the Se held all the change, its formal valence would be the charge plus 3. An atom's spin or share is that in its Voronoi cell. Where a state lists contacts between the film's cations, two that have an N or O neighbour in common appear only if they share a filled orbital near the gap. A real bond can be missing from that list.", "charges_tried": ["+3", "+2", "+1", "0"], "site": "2 of 6", "place_angstrom": [9.51, 6.64, 3.52], "bonds_of_the_Al_that_was_there_in_r2scan": "O at 1.72, O at 1.75, O at 1.75, O at 1.78 Å", "the_host_cells_atoms_by_number_of_bonds_in_r2scan": {"Al": {"4": 21}, "La": {"6": 4, "7": 9, "8": 5, "9": 3}, "O": {"3": 17, "4": 43, "5": 3}}, "structure_before_relaxing_made_from_the_r2scan_host": {"lattice_angstrom": [[11.411, -0.065, 0.473], [-0.072, 11.292, -0.058], [0.481, -0.054, 11.593]], "positions_angstrom": {"Al1": [11.92, 5.52, 1.99], "Al2": [7.65, 8.76, 8.84], "Al3": [3.62, 9.73, 10.02], "Al4": [2.26, 4.85, 5.57], "Al5": [9.8, 1.09, 1.59], "Al6": [4.79, 3.87, 7.69], "Al7": [2.15, 7.43, 3.64], "Al8": [1.24, 0.4, 2.74], "Al9": [10.94, 6.61, 10.83], "Al10": [7.54, 11.59, 9.66], "Al11": [1.24, 2.41, 1.08], "Al12": [5.51, 10.56, 7.52], "Al13": [8.91, 5.59, 6.35], "Al14": [5.72, 2.47, 2.83], "Al15": [5.04, 7.95, 3.65], "Al16": [11.21, 4.38, 7.81], "Al17": [11.03, 9.11, 3.89], "Al18": [5.98, 10.92, 4.45], "Al19": [9.07, 0.08, 4.43], "Al20": [2.03, 7.95, 8.75], "La21": [8.03, 2.12, 7.08], "La22": [11.22, 7.58, 7.05], "La23": [10.89, 3.4, 4.6], "La24": [10.33, 2.48, 10.2], "La25": [11.61, 0.79, 6.89], "La26": [2.59, 9.81, 5.88], "La27": [4.68, 11.22, 0.88], "La28": [6.4, 4.93, 4.74], "La29": [2.49, 4.85, 9.91], "La30": [4.94, 7.1, 7.62], "La31": [2.52, 1.21, 9.29], "La32": [8.25, 9.52, 1.08], "La33": [7.91, 5.55, 9.33], "La34": [8.18, 4.66, 1.39], "La35": [7.71, 8.44, 5.52], "La36": [4.89, 7.22, 0.02], "La37": [5.85, 3.12, 10.69], "La38": [0.9, 8.65, 0.45], "La39": [3.65, 1.87, 5.25], "La40": [10.57, 10.08, 9.61], "La41": [3.56, 4.71, 2.23], "O42": [9.11, 0.75, 8.87], "O43": [8.82, 0.12, 2.7], "O44": [9.65, 6.81, 5.29], "O45": [10.56, 2.89, 7.22], "O46": [4.68, 3.48, 3.88], "O47": [9.83, 9.89, 4.88], "O48": [9.22, 5.48, -0.69], "O49": [0.68, 5.33, 6.11], "O50": [7.92, 3.22, 9.22], "O51": [4.08, 0.08, 10.56], "O52": [10.43, 5.29, 2.9], "O53": [11.34, 1.49, 2.53], "O54": [7.36, 6.26, 6.75], "O55": [5.52, 7.23, 5.2], "O56": [8.68, 4.12, 5.49], "O57": [3.75, 9.01, 11.64], "O58": [9.81, 11.26, 0.18], "O59": [1.78, 3.25, 4.93], "O60": [10.53, 8.25, 11.41], "O61": [6.6, 7.56, 9.55], "O62": [9.93, 1.41, 5.13], "O63": [9.84, 5.5, 7.81], "O64": [6.07, 9.25, 0.84], "O65": [1.69, 0.32, 4.42], "O66": [11.75, 6.11, 0.35], "O67": [5.41, 0.83, 3.42], "O68": [0.8, 8.3, 4.4], "O69": [10.1, 8.11, 2.78], "O70": [1.58, 6.9, 2.04], "O71": [3.97, 3.02, 9.0], "O72": [4.21, 9.69, 8.34], "O73": [3.37, 7.13, 9.54], "O74": [4.88, 10.88, 5.86], "O75": [2.4, 1.2, 1.7], "O76": [0.5, 7.11, 8.93], "O77": [2.4, 7.83, 7.04], "O78": [4.92, 2.62, 1.3], "O79": [9.18, 8.35, 8.1], "O80": [8.06, 9.93, 10.06], "O81": [2.54, 0.83, 6.97], "O82": [7.84, 6.34, 3.25], "O83": [6.92, 0.94, 11.19], "O84": [3.41, 8.65, 3.8], "O85": [6.45, 0.52, 8.38], "O86": [5.79, 3.03, 6.52], "O87": [11.96, 4.01, 9.31], "O88": [1.6, 2.62, 10.98], "O89": [6.64, 9.19, 7.42], "O90": [9.86, 2.6, 12.53], "O91": [7.56, -0.02, 5.32], "O92": [5.54, 5.1, 8.67], "O93": [6.94, 5.09, 11.51], "O94": [2.67, 5.9, 4.26], "O95": [6.22, 9.33, 3.75], "O96": [4.9, 6.7, 2.41], "O97": [0.39, 9.89, 7.0], "O98": [1.85, 9.47, 9.71], "O99": [3.58, 5.05, -0.03], "O100": [11.72, 0.84, 9.28], "O101": [1.25, 4.02, 1.84], "O102": [11.96, 10.05, 2.72], "O103": [3.56, 4.73, 6.75], "O104": [7.18, 3.36, 3.02], "Se105": [9.51, 6.64, 3.52]}}, "gap_in_hse06_ev": 5.29, "gap_in_r2scan_ev": 4.23, "levels": [{"charges": "+3/+2", "above_valence_edge_in_hse06_ev": 1.49, "below_conduction_edge_in_hse06_ev": 3.8, "above_valence_edge_in_r2scan_ev": 0.57, "notes_on_hse06": ["Here a carrier lies mainly on the film's atoms beyond the defect's first neighbours at charge +3 and +2, in a trap that the film has anyway or that the defect made."]}, {"charges": "+2/+1", "above_valence_edge_in_hse06_ev": 0.91, "below_conduction_edge_in_hse06_ev": 4.39, "above_valence_edge_in_r2scan_ev": 0.12, "notes_on_hse06": ["Here a carrier lies mainly on the film's atoms beyond the defect's first neighbours at charge +2, in a trap that the film has anyway or that the defect made."]}, {"charges": "+1/0", "above_valence_edge_in_hse06_ev": 2.78, "below_conduction_edge_in_hse06_ev": 2.51, "above_valence_edge_in_r2scan_ev": 1.83}, {"charges": "+3/+1", "above_valence_edge_in_hse06_ev": 1.2, "below_conduction_edge_in_hse06_ev": 4.09, "above_valence_edge_in_r2scan_ev": 0.34, "notes_on_hse06": ["Here a carrier lies mainly on the film's atoms beyond the defect's first neighbours at charge +3, in a trap that the film has anyway or that the defect made."]}], "vertical_levels": [{"from_charge": "+1", "to_charge": "0", "above_valence_edge_in_hse06_ev": 5.09, "below_conduction_edge_in_hse06_ev": 0.21}, {"from_charge": "0", "to_charge": "+1", "above_valence_edge_in_hse06_ev": 0.1, "below_conduction_edge_in_hse06_ev": 5.19}], "states_in_hse06": [{"charge": "+3", "unpaired_electrons": 0, "carriers": "some trapped elsewhere in the film", "lowest_of_the_charges_tried_at_fermi_levels": "below 1.20 eV", "formation_energy_in_r2scan_ev": 5.51, "correction_included_in_hse06_ev": 1.09, "bonds_of_the_added_Se": "O at 1.69, O at 1.69, O at 1.78 Å", "new_bonds_between_anions": ["O42–O50 at 1.46 Å"], "trapped_pairs": [{"what": "two holes, in a new bond", "mainly_on": [{"atom": "O42", "from_the_added_atom_angstrom": 7.8, "bonds": "O at 1.46, Al at 1.84, La at 2.46, La at 2.52 Å"}, {"atom": "O50", "from_the_added_atom_angstrom": 7.1, "bonds": "O at 1.46, La at 2.59, La at 2.66, La at 2.80 Å"}]}], "other_minima": [{"uncorrected_energy_over_this_in_hse06_ev": 0.15, "unpaired_electrons": 0}], "unpaired_electrons_tried_in_either_method": [0], "starts": {"HSE06": 3, "r²SCAN": 19}, "largest_force_ev_per_angstrom": 0.062, "relaxed_positions_of_atoms_that_moved_over_0.15_angstrom": {"Al2": [7.77, 8.85, 8.87], "Al4": [2.26, 4.7, 5.56], "Al8": [1.04, 0.29, 2.56], "Al10": [7.32, 11.77, 9.7], "Al17": [11.44, 9.57, 4.31], "La21": [8.04, 2.08, 6.79], "La22": [11.26, 7.45, 7.12], "La24": [10.58, 2.6, 10.44], "La27": [4.54, 11.29, 0.86], "La32": [8.21, 9.68, 0.89], "La37": [5.69, 3.28, 10.8], "La38": [1.08, 8.59, 0.38], "La39": [3.87, 1.92, 5.42], "La40": [10.77, 10.01, 9.61], "O42": [8.65, 1.71, 9.21], "O43": [8.7, 0.16, 2.61], "O44": [9.68, 6.86, 5.53], "O45": [10.49, 2.83, 7.07], "O47": [9.75, 9.79, 4.63], "O49": [0.65, 5.2, 6.04], "O50": [7.97, 3.0, 9.2], "O51": [3.94, 0.17, 10.47], "O52": [10.36, 5.48, 2.94], "O58": [9.72, 11.5, 0.07], "O59": [1.78, 3.03, 5.01], "O60": [10.81, 8.36, 11.31], "O61": [6.74, 7.65, 9.63], "O63": [9.83, 5.35, 7.85], "O64": [6.06, 9.4, 0.7], "O65": [1.13, -0.19, 4.26], "O69": [7.97, 6.4, 3.66], "O76": [0.67, 6.92, 8.97], "O78": [4.75, 2.69, 1.36], "O79": [9.33, 8.24, 8.41], "O80": [8.2, 10.25, 9.84], "O82": [9.0, 7.29, 1.62], "O83": [6.65, 1.04, 11.18], "O87": [12.14, 3.82, 9.15], "O90": [9.84, 2.77, 12.66], "O100": [11.58, 0.85, 9.19], "O102": [11.77, 9.89, 2.56], "O103": [3.61, 4.6, 6.69], "O104": [7.05, 3.54, 2.97], "Se105": [9.48, 7.0, 3.21]}}, {"charge": "+2", "unpaired_electrons": 1, "carriers": "some trapped elsewhere in the film", "formation_energy_in_r2scan_ev": 6.08, "correction_included_in_hse06_ev": 0.55, "bonds_of_the_added_Se": "O at 1.69, O at 1.69, O at 1.78, O at 2.27 Å", "atoms_with_most_spin": [{"atom": "O64", "spin": 0.92, "from_the_added_atom_angstrom": 4.8, "bonds": "La at 2.39, La at 2.60, La at 2.75 Å"}], "other_minima": [{"uncorrected_energy_over_this_in_hse06_ev": 0.66, "unpaired_electrons": 1, "carriers": "on or beside the defect"}, {"uncorrected_energy_over_this_in_hse06_ev": 1.61, "unpaired_electrons": 1}], "unpaired_electrons_tried_in_either_method": [1], "starts": {"HSE06": 3, "r²SCAN": 30}, "largest_force_ev_per_angstrom": 0.03, "relaxed_positions_of_atoms_that_moved_over_0.15_angstrom": {"Al4": [2.21, 4.67, 5.52], "Al5": [9.69, 1.27, 1.52], "Al8": [1.03, 0.34, 2.54], "Al17": [11.46, 9.59, 4.27], "La27": [4.56, 11.42, 0.88], "La32": [8.47, 9.68, 0.93], "La34": [8.17, 4.85, 1.3], "La36": [4.82, 7.09, -0.08], "La38": [1.12, 8.63, 0.35], "La39": [3.9, 1.95, 5.42], "O43": [8.76, 0.23, 2.6], "O44": [9.68, 6.9, 5.53], "O47": [9.76, 9.78, 4.55], "O48": [9.2, 5.67, -0.74], "O52": [10.39, 5.47, 2.96], "O57": [3.88, 9.08, 11.56], "O58": [9.7, 11.51, 0.05], "O59": [1.74, 3.02, 4.95], "O60": [10.79, 8.49, 11.28], "O65": [1.13, -0.17, 4.23], "O69": [8.0, 6.44, 3.65], "O76": [0.63, 7.01, 8.96], "O79": [9.26, 8.36, 8.27], "O82": [9.12, 7.34, 1.65], "O90": [9.81, 2.8, 12.5], "O97": [0.35, 9.9, 6.85], "O102": [11.77, 9.94, 2.52], "O103": [3.55, 4.51, 6.63], "O104": [7.14, 3.55, 2.97], "Se105": [9.54, 7.01, 3.26]}}, {"charge": "+1", "unpaired_electrons": 0, "carriers": "on or beside the defect", "lowest_of_the_charges_tried_at_fermi_levels": "above 1.20 eV and below 2.78 eV", "formation_energy_in_r2scan_ev": 6.2, "correction_included_in_hse06_ev": 0.18, "bonds_of_the_added_Se": "O at 1.69, O at 1.69, O at 1.78, O at 2.29 Å", "other_minima": [{"uncorrected_energy_over_this_in_hse06_ev": 0.19, "unpaired_electrons": 0}], "unpaired_electrons_tried_in_either_method": [0, 2], "starts": {"HSE06": 2, "r²SCAN": 38}, "largest_force_ev_per_angstrom": 0.03, "relaxed_positions_of_atoms_that_moved_over_0.15_angstrom": {"Al4": [2.19, 4.66, 5.51], "Al5": [9.66, 1.22, 1.51], "Al8": [1.03, 0.35, 2.57], "Al17": [11.45, 9.61, 4.3], "La32": [8.18, 9.66, 0.89], "La34": [8.14, 4.8, 1.31], "La38": [1.02, 8.63, 0.35], "La39": [3.85, 1.94, 5.4], "O43": [8.72, 0.21, 2.61], "O44": [9.71, 6.85, 5.5], "O47": [9.75, 9.8, 4.61], "O52": [10.35, 5.49, 2.94], "O53": [11.23, 1.5, 2.42], "O58": [9.65, 11.5, 0.02], "O59": [1.71, 3.02, 4.93], "O60": [10.74, 8.43, 11.26], "O65": [1.13, -0.16, 4.27], "O69": [7.96, 6.42, 3.67], "O76": [0.61, 6.97, 8.96], "O82": [9.0, 7.31, 1.63], "O87": [12.01, 3.86, 9.28], "O90": [9.79, 2.77, 12.51], "O102": [11.78, 9.95, 2.56], "O103": [3.52, 4.43, 6.61], "O104": [7.13, 3.51, 2.99], "Se105": [9.47, 7.02, 3.23]}}, {"charge": "0", "unpaired_electrons": 1, "carriers": "on or beside the defect", "lowest_of_the_charges_tried_at_fermi_levels": "above 2.78 eV", "formation_energy_in_r2scan_ev": 8.03, "bonds_of_the_added_Se": "O at 1.69, O at 1.72 Å", "atoms_with_most_spin": [{"atom": "Se105", "spin": 0.51}, {"atom": "O52", "spin": 0.19, "from_the_added_atom_angstrom": 2.4, "bonds": "Al at 1.75, La at 2.47, La at 2.61 Å"}, {"atom": "O82", "spin": 0.14, "from_the_added_atom_angstrom": 1.7, "bonds": "Se at 1.69, La at 2.55, La at 2.60 Å"}], "other_minima": [{"uncorrected_energy_over_this_in_hse06_ev": 0.32, "unpaired_electrons": 1}], "unpaired_electrons_tried_in_either_method": [1], "starts": {"HSE06": 2, "r²SCAN": 37}, "largest_force_ev_per_angstrom": 0.034, "relaxed_positions_of_atoms_that_moved_over_0.15_angstrom": {"La28": [6.26, 4.78, 4.99], "La32": [8.13, 9.61, 0.91], "La34": [8.27, 4.58, 1.28], "La35": [7.8, 8.53, 5.67], "La39": [3.55, 1.77, 5.12], "O44": [9.58, 6.96, 5.44], "O52": [10.31, 5.15, 2.81], "O55": [5.67, 7.13, 5.17], "O64": [5.94, 9.4, 0.82], "O69": [10.3, 7.98, 2.77], "O82": [8.13, 7.15, 1.61], "O87": [12.04, 3.9, 9.24], "O104": [7.1, 3.57, 3.06], "Se105": [8.88, 7.07, 3.13]}}]}